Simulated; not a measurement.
{"formula": "Ca2Au3In4Ge2", "space_group": "Cmmm", "property": "Mössbauer parameters", "of": {"nucleus": "197Au"}, "method": {"name": "r²SCAN", "program": "dft", "known_error": "Those of linear gold(I) were 11 to 38% too small, and those of square-planar gold(III) up to 1.9 mm/s off, most of all where the measured one is near zero."}, "notes": ["Spin–orbit coupling is left out, which can move the gradients at and beside Au and In. In our tests it moved some heavy elements' by next to nothing, and Bi's in Bi₂Se₃ by over half.", "The line was fitted to shifts from −1.47 to +2.45 mm/s, so one outside that range may be further off."], "caution": "Some of these results are doubtful; see the notes after them.", "values": {"sites": {"Au1": {"isomer_shift_mm_per_s": null, "quadrupole_splitting_mm_per_s": null}, "Au2": {"isomer_shift_mm_per_s": null, "quadrupole_splitting_mm_per_s": -1.8, "Vzz_1e21_V_per_m2": -16.9, "asymmetry": 0.17, "Vzz_axis": "along b (towards a neighbouring Ge)"}}}, "structure": {"cell": {"a": 4.469, "b": 25.836, "c": 4.466}, "sites": [["Ca", "4i", 0, 0.1805, 0], ["Au", "2a", 0, 0, 0], ["Au", "4j", 0, 0.368, 0.5], ["In", "4i", 0, 0.434, 0], ["In", "4j", 0, 0.0668, 0.5], ["Ge", "4j", 0, 0.2724, 0.5]], "relaxed_in": "r²SCAN", "starting_structure": "a calculated one, made by putting other elements into a structure from the Materials Project or the Crystallography Open Database and relaxing it with the learned potential PET-OMat"}, "ground_state": {"method": "r²SCAN", "program": "dft", "energy_above_hull_meV_per_atom": 28, "magnetic_order": "none"}, "notes_on_the_results": {"notes": ["The parameters are for atoms at rest. Velocities are for the γ ray of 77.3 keV. The splitting has the sign of eQVzz, for the ground level's tabulated quadrupole moment Q of +547 mb (Stone, IAEA, INDC(NDS)-0833, 2021). A site's number counts its element's sites in the structure's order.", "At Au1 the isomer shift comes out as +3.94 mm/s.", "At Au1 the quadrupole splitting comes out as 0.52 mm/s in size. That isn't given as a value, since a coarser mesh of k-points changes it by 0.21 mm/s.", "At Au2 the isomer shift comes out as +3.81 mm/s.", "By Löwdin's projections in the DFT code, Au2's d orbitals hold 9.62 electrons, and dxy + dx²−y² − (dxz + dyz)/2 − dz² is +0.05, with z along the axis of Vzz. These counts move charge from anions to cations, so they compare only between sites with like neighbours, and to about 0.03 electron. A positive imbalance makes Vzz more positive, but uneven p orbitals, which aren't counted, often outweigh it.", "The isomer shift is against a source in Pt, from the density at the nucleus by a straight line that is fitted to the measured shifts of 12 sites. It misses those by nearly a fifth of their range, so the shift isn't given as a value."]}, "run_times": {"this_property": ["r²SCAN single point with electric field gradients (11 atoms, 720 k-points): 84 s on 4 vCPUs (Intel Xeon).", "r²SCAN single point with electric field gradients on a coarser k-mesh as a check (11 atoms, 336 k-points): 46 s on 4 vCPUs (Intel Xeon).", "r²SCAN single point (11 atoms, 336 k-points): 61 s on 4 vCPUs (AMD EPYC).", "Together these used 13 vCPU-minutes."]}}